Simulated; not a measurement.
{"reaction": "Ti(NEt2)4 → Ti(NHEt)(NEt2)3 + C2H4", "what": "Loss of an alkene from NEt2 in tetrakis(diethylamido)titanium, in the gas", "ligands": {"NEt2": "diethylamido", "NHEt": "ethylamido"}, "about": "Each species is calculated as one uncharged molecule in vacuum, in its lowest form found, whatever its form in a real solid, liquid or vapour. Molecules are chosen to fill series, and some have never been made.", "series": ["Loss of an alkene from NEt2 in M(NEt2)4, in the gas", "Loss of an alkene from X in TiX4, in the gas", "Loss of an alkene from NEt2 in Ti(NEt2)Z3, in the gas"], "method": {"program": "The DFT code, in Gaussian basis sets, with all electrons and scalar relativity (X2C).", "structures": "Shapes, conformers and spins were searched with the learned potential OrbMol-v2. The lowest few of each spin were then relaxed in PBE0-D3(BJ), which also gave the harmonic vibrations. That used x2c-TZVPPall on C and H, and the energies' basis on other atoms.", "energies": "Single points on those structures, each with a search for lower electronic states, in x2c-TZVPPall (quadruple zeta from K on) with added diffuse functions, and with no counterpoise correction. Open shells are unrestricted, and so is a singlet where that lowers it. Each species has the spin that is lowest in ωB97M-V, which is the main method. ωB97M(2) is a double hybrid.", "thermal_terms": "An ideal gas at 1 bar, of rigid rotors with PBE0-D3(BJ)'s unscaled harmonic vibrations. The entropy of modes under about 100 cm⁻¹ is damped by Grimme's formula. Only one conformer counts, so entropies and free energies of floppy molecules are rough. All the methods share these terms, and the spin–orbit shift.", "charges_and_bond_orders": "Intrinsic charges and spin populations come from the DFT code's own form of intrinsic atomic orbitals, and bond orders are Wiberg–Mayer indices in similar orbitals.", "spin_orbit_coupling": "Only degenerate radicals' first-order lowering is counted, from their PBE0 orbitals, or for a free atom from the DFT code's built-in PBE atom."}, "check_against_measurements": "This kind of step is unchecked, as the check had no such case. On 16 measured enthalpies of reductive elimination (of H2, CH4, SiH4 or a halogen, mostly from groups 13 and 14), ωB97M-V is off by a mean of 11 kJ/mol (3.7%), and passes the marks that were set beforehand.", "check_of_the_search": "Of 139 random reactions that were searched again, with 2.5 times the effort and other random starts, 0 of 263 species and 2 of 32 saddles came out over 4 kJ/mol lower. The largest fall in a barrier was 41 kJ/mol (13%). The reaction enthalpies moved by a mean of 0.1 kJ/mol (0.04%). That leaves out 1 whose repeat hadn't ended.", "products_less_reactants": {"enthalpy_at_298_K_kJ_per_mol": {"ωB97M-V": 70.2, "PBE0-D3(BJ)": 83.0, "r²SCAN-D4": 72.8, "ωB97M(2)": 72.6}, "agreement": "The 4 values agree on its sign. They span 13 kJ/mol, or 18% of ωB97M-V's.", "its_parts_kJ_per_mol": {"ωB97M-V electronic energy": 82.1, "spin–orbit shift": 0.0, "PBE0-D3(BJ) zero-point energy": -15.8, "heating to 298 K": 4.0}, "PBE0-D3(BJ)_entropy_at_298_K_J_per_mol_K": 174, "ωB97M-V_Gibbs_energy_at_1_bar_kJ_per_mol": {"298 K": 18, "500 K": -17, "700 K": -52}, "D3(BJ)_dispersion's_part_of_PBE0's_value_kJ_per_mol": 24.3}, "barrier": {"path": "One step, in the reactant's spin, in which a hydrogen moves from the alkyl group's second carbon to the ligand's donor atom, whose bond to that group breaks. No other mechanism was searched, and one may be faster.", "search": "It's the lowest found in 48 tries with the learned potential OrbMol-v2, refined in PBE0-D3(BJ). Only the potential's own saddle, which lies close by, was followed downhill to both sides.", "check_against_measurements": "This kind of step is unchecked, as the check had no such case. A check on 9 measured activation energies (of β-hydride elimination from alkyls of B, Al and Ga, and of the decay of SiH4, Si2H6 and GeH4) missed its marks, as only 5 gave a saddle in PBE0. With ωB97M-V added for such saddles, 9 of the same cases give one, and ωB97M-V is off by a mean of 10 kJ/mol (6.3%), and most on Si2H6, whose saddle lies under its products. Its changes between like molecules are 83% off, and too few are clear for a verdict.", "from_the_separate_reactants_to_the_saddle_without_tunnelling": {"enthalpy_at_298_K_kJ_per_mol": {"ωB97M-V": 261.6, "PBE0-D3(BJ)": 254.5, "r²SCAN-D4": 249.1, "ωB97M(2)": 260.5}, "agreement": "The 4 values agree on its sign. They span 13 kJ/mol, or 5% of ωB97M-V's.", "its_parts_kJ_per_mol": {"ωB97M-V electronic energy": 276.8, "spin–orbit shift": 0.0, "PBE0-D3(BJ) zero-point energy": -14.4, "heating to 298 K": -0.8}, "PBE0-D3(BJ)_entropy_at_298_K_J_per_mol_K": -8, "ωB97M-V_Gibbs_energy_at_1_bar_kJ_per_mol": {"298 K": 264, "500 K": 265, "700 K": 266}, "D3(BJ)_dispersion's_part_of_PBE0's_value_kJ_per_mol": -2.7}, "saddle_in_PBE0-D3(BJ)": {"imaginary_wavenumber_cm⁻¹": 956, "breaking": [{"bond": "C–H", "length_Å": 1.709, "order": 0.29}, {"bond": "N–C", "length_Å": 1.54, "order": 0.89}], "forming": [{"bond": "N–H", "length_Å": 1.15, "order": 0.57}], "moving_hydrogen's_intrinsic_charge_e": 0.27, "centre's_intrinsic_charge_e": 1.3, "atoms_Å": "Ti 0.000 0.000 0.000; C 1.767 -0.363 3.542; C 0.385 -0.042 2.991; N 0.097 -0.695 1.735; C -0.055 -2.141 1.776; C -1.221 -2.634 2.615; H 1.880 -1.426 3.759; H 2.540 -0.079 2.824; H 1.942 0.184 4.470; H -0.375 -0.299 3.739; H 0.309 1.036 2.833; H 0.877 -2.612 2.117; H -0.209 -2.502 0.749; H -1.272 -3.723 2.568; H -1.118 -2.348 3.663; H -2.161 -2.246 2.220; C 3.954 -0.268 -0.165; C 2.759 -1.180 -0.396; N 1.587 -0.484 -0.877; C 1.648 0.019 -2.237; C 1.727 -1.052 -3.315; H 3.701 0.518 0.550; H 4.287 0.210 -1.088; H 4.797 -0.836 0.234; H 3.040 -1.983 -1.088; H 2.494 -1.666 0.545; H 2.490 0.716 -2.353; H 0.749 0.624 -2.416; H 0.874 -1.729 -3.251; H 2.639 -1.643 -3.229; H 1.726 -0.590 -4.304; C -2.523 -2.946 -0.851; C -1.543 -2.113 -1.620; N -1.682 -0.752 -0.914; C -2.665 0.104 -1.588; C -2.140 0.807 -2.821; H -2.309 -1.386 -0.188; H -2.102 -3.857 -0.424; H -3.439 -3.179 -1.394; H -1.728 -1.960 -2.688; H -0.504 -2.438 -1.518; H -3.024 0.844 -0.869; H -3.529 -0.524 -1.841; H -2.943 1.366 -3.309; H -1.740 0.098 -3.548; H -1.348 1.514 -2.563; C 1.742 3.385 1.037; C 0.995 2.852 -0.175; N -0.021 1.875 0.151; C -1.174 2.369 0.882; C -2.000 3.407 0.139; H 1.079 3.911 1.727; H 2.217 2.566 1.582; H 2.519 4.087 0.728; H 1.709 2.377 -0.850; H 0.557 3.690 -0.732; H -0.873 2.781 1.855; H -1.817 1.511 1.125; H -1.440 4.332 -0.010; H -2.306 3.038 -0.841; H -2.897 3.655 0.709"}}, "rates": {"method": "Transition-state theory for this one path, with no tunnelling or recrossing. It's capped where the step or its reverse would outrun the collisions of hard spheres 5 Å across. It's the forward rate alone, in the high-pressure limit, so a small molecule at a reactor's pressure can be far slower, and a surface far faster. The rates aren't checked against measurements, and an error of 10 kJ/mol changes one 8-fold at 300 °C. The methods share their entropies, whose error can be tenfold too, and isn't in the spread.", "200 °C": {"log10_of_the_rate_per_s": {"ωB97M-V": -16.3, "PBE0-D3(BJ)": -15.5, "r²SCAN-D4": -14.9, "ωB97M(2)": -16.1}, "spread_across_methods_in_powers_of_ten": 1.4, "in_ωB97M-V": {"set_by": "the saddle", "ΔH_kJ_per_mol": 262, "log10_of_the_prefactor_of_exp(−ΔH/RT)_per_s": 12.6}}, "300 °C": {"log10_of_the_rate_per_s": {"ωB97M-V": -11.1, "PBE0-D3(BJ)": -10.5, "r²SCAN-D4": -10.0, "ωB97M(2)": -11.0}, "spread_across_methods_in_powers_of_ten": 1.1, "in_ωB97M-V": {"set_by": "the saddle", "ΔH_kJ_per_mol": 262, "log10_of_the_prefactor_of_exp(−ΔH/RT)_per_s": 12.7}}, "400 °C": {"log10_of_the_rate_per_s": {"ωB97M-V": -7.5, "PBE0-D3(BJ)": -6.9, "r²SCAN-D4": -6.5, "ωB97M(2)": -7.4}, "spread_across_methods_in_powers_of_ten": 1.0, "in_ωB97M-V": {"set_by": "the saddle", "ΔH_kJ_per_mol": 262, "log10_of_the_prefactor_of_exp(−ΔH/RT)_per_s": 12.8}}}, "species": [{"species": "Ti(NEt2)4", "name": "tetrakis(diethylamido)titanium", "formula": "C16H40N4Ti", "spin": "singlet", "starts_relaxed": {"by the learned potential": 104, "by DFT, until clearly higher": 2}, "in_PBE0-D3(BJ)": {"bonds_to_the_centre": [{"ligand": "NEt2", "count": 2, "distances_Å": {"Ti–N": 1.918}, "bond_order": 0.95, "relaxed_force_constant_N_per_m": 285, "ligand's_intrinsic_charge_e": -0.34}, {"ligand": "NEt2", "count": 2, "distances_Å": {"Ti–N": 1.902}, "bond_order": 0.95, "relaxed_force_constant_N_per_m": 295, "ligand's_intrinsic_charge_e": -0.32}], "angles_degrees": {"N–Ti–N": [107, 108, 109, 112]}, "centre's_charge_e": {"intrinsic": 1.32, "Bader": 2.12}, "dipole_moment_D": 0.37, "highest_filled_level_eV": -5.61, "orbital_gap_eV": 5.08, "zero_point_energy_kJ_per_mol": 1457.2, "entropy_at_298_K_J_per_mol_K": 799, "strongest_harmonic_infrared_bands_[cm⁻¹,km/mol]": [[905, 214], [1038, 190], [1225, 176], [3046, 206], [3122, 323]], "atoms_Å": "Ti 0.000 0.000 0.000; C 2.257 0.825 2.154; C 1.518 -0.439 2.549; N 0.357 -0.738 1.734; C -0.447 -1.796 2.317; C -1.344 -1.332 3.457; H 2.619 0.772 1.126; H 1.613 1.701 2.236; H 3.118 0.973 2.809; H 2.218 -1.291 2.529; H 1.211 -0.339 3.599; H 0.211 -2.602 2.679; H -1.067 -2.243 1.537; H -1.913 -2.169 3.868; H -0.770 -0.889 4.272; H -2.053 -0.580 3.102; C 3.493 -1.555 -0.693; C 2.094 -1.367 -1.260; N 1.543 -0.033 -1.111; C 2.240 1.026 -1.799; C 2.138 0.950 -3.316; H 3.515 -1.311 0.370; H 4.226 -0.925 -1.201; H 3.812 -2.592 -0.813; H 2.085 -1.677 -2.315; H 1.420 -2.070 -0.751; H 3.300 1.050 -1.509; H 1.821 1.975 -1.460; H 1.092 0.961 -3.630; H 2.597 0.040 -3.708; H 2.645 1.800 -3.778; C -3.744 -0.296 -1.064; C -2.673 -0.984 -0.229; N -1.363 -1.038 -0.843; C -1.265 -1.848 -2.036; C -1.378 -3.345 -1.777; H -3.439 0.722 -1.310; H -4.685 -0.250 -0.512; H -3.937 -0.828 -1.997; H -3.017 -1.993 0.043; H -2.582 -0.449 0.723; H -0.304 -1.640 -2.509; H -2.027 -1.552 -2.771; H -1.262 -3.906 -2.707; H -2.348 -3.612 -1.352; H -0.605 -3.672 -1.079; C -0.343 3.837 -1.093; C -0.983 2.463 -0.958; N -0.657 1.768 0.272; C -1.049 2.433 1.493; C -2.547 2.670 1.629; H -0.740 4.536 -0.354; H 0.738 3.783 -0.950; H -0.540 4.255 -2.082; H -0.658 1.837 -1.799; H -2.070 2.568 -1.083; H -0.527 3.396 1.596; H -0.713 1.813 2.326; H -2.927 3.341 0.857; H -3.098 1.730 1.556; H -2.772 3.123 2.597"}}, {"species": "Ti(NHEt)(NEt2)3", "name": "tris(diethylamido)(ethylamido)titanium", "formula": "C14H36N4Ti", "spin": "singlet", "starts_relaxed": {"by the learned potential": 60, "by DFT, until clearly higher": 2}, "in_PBE0-D3(BJ)": {"bonds_to_the_centre": [{"ligand": "NHEt", "count": 1, "distances_Å": {"Ti–N": 1.922}, "bond_order": 0.91, "relaxed_force_constant_N_per_m": 281, "ligand's_intrinsic_charge_e": -0.39}, {"ligand": "NEt2", "count": 3, "distances_Å": {"Ti–N": 1.895}, "bond_order": 0.98, "relaxed_force_constant_N_per_m": 307, "ligand's_intrinsic_charge_e": -0.31}], "angles_degrees": {"N–Ti–N": [106, 108, 110, 111, 112]}, "centre's_charge_e": {"intrinsic": 1.31, "Bader": 2.12}, "dipole_moment_D": 0.6, "highest_filled_level_eV": -5.69, "orbital_gap_eV": 5.38, "zero_point_energy_kJ_per_mol": 1307.2, "entropy_at_298_K_J_per_mol_K": 755, "strongest_harmonic_infrared_bands_[cm⁻¹,km/mol]": [[907, 147], [1038, 199], [3001, 152], [3045, 174], [3121, 266]], "atoms_Å": "Ti 0.000 0.000 0.000; C -0.559 -1.377 -3.871; C -1.041 -1.504 -2.435; N -0.898 -0.284 -1.676; H -1.130 -0.610 -4.402; H -0.676 -2.317 -4.415; H 0.493 -1.087 -3.899; H -2.085 -1.852 -2.439; H -0.468 -2.290 -1.932; H -1.379 0.483 -2.132; C 2.854 -1.936 -1.899; C 2.517 -0.736 -1.025; N 1.597 -1.018 0.061; C 2.069 -1.938 1.071; C 3.199 -1.384 1.928; H 3.490 -1.631 -2.733; H 3.390 -2.705 -1.341; H 1.946 -2.383 -2.305; H 2.066 0.039 -1.656; H 3.450 -0.296 -0.643; H 1.222 -2.182 1.715; H 2.393 -2.883 0.616; H 4.090 -1.167 1.336; H 3.483 -2.102 2.700; H 2.887 -0.459 2.417; C -3.249 -1.647 0.861; C -1.793 -1.850 1.252; N -1.064 -0.612 1.449; C -1.297 0.033 2.722; C -0.458 -0.547 3.852; H -3.757 -2.606 0.733; H -3.303 -1.095 -0.078; H -3.791 -1.081 1.621; H -1.732 -2.473 2.156; H -1.297 -2.432 0.466; H -1.065 1.097 2.623; H -2.360 -0.025 2.993; H -0.644 -1.616 3.979; H 0.605 -0.415 3.642; H -0.686 -0.055 4.801; C -0.812 3.552 -1.050; C -0.792 2.639 0.168; N 0.399 1.822 0.281; C 1.619 2.503 0.640; C 1.693 2.874 2.115; H -1.751 4.107 -1.103; H -0.701 2.969 -1.967; H 0.000 4.279 -1.017; H -0.947 3.235 1.079; H -1.663 1.968 0.119; H 2.457 1.845 0.399; H 1.754 3.406 0.030; H 2.631 3.385 2.340; H 1.631 1.978 2.734; H 0.877 3.540 2.404"}}, {"species": "C2H4", "name": "ethylene", "formula": "C2H4", "smiles": "C=C", "spin": "singlet"}], "run_times": ["search over shapes, conformers and spins, with the learned potential OrbMol-v2, 3 runs (6 to 61 atoms): 14 to 3,073 s each on 4 vCPUs (AMD EPYC).", "PBE0-D3(BJ) relaxations and vibrations, in the DFT code, 2 runs (55 to 61 atoms): 861 to 1,151 s each on 32 vCPUs (AMD EPYC).", "single points in four functionals, with PBE0's charges and bond orders, in the DFT code, 3 runs (55 to 61 atoms): 327 to 553 s each on 32 vCPUs (AMD EPYC).", "PBE0-D3(BJ) relaxations and vibrations, in the DFT code (6 atoms): 10 s on 4 vCPUs (AMD EPYC).", "single points in four functionals, with PBE0's charges and bond orders, in the DFT code (6 atoms): 17 s on 4 vCPUs (AMD EPYC).", "search for the saddle point, with the learned potential OrbMol-v2 (61 atoms): 5,686 s on 4 vCPUs (AMD EPYC).", "PBE0-D3(BJ) saddle search and vibrations, in the DFT code (61 atoms): 681 s on 32 vCPUs (AMD EPYC)."]}